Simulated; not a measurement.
{"formula": "BeP2", "space_group": "C2/c", "property": "point defect", "of": {"defect": "Ge on P's site", "site": ["P", "4e", 0, 0.5578, 0.25]}, "method": {"name": "HSE06 supercell at one k-point, with the atoms held where r²SCAN left them after a search in PBEsol, and corrected for its size", "program": "VASP 6.6.1, with our DFT code for the band gap and the permittivities, and pydefect 0.10.1 for the correction", "known_error": "Only two deep acceptors' levels were checked, which were 0.06 and 0.13 eV deeper than measured."}, "notes": ["Only the nearest neighbours are listed, so longer bonds may be left out."], "caution": "Some of these results are doubtful; see the notes after them.", "structure": {"cell": {"a": 10.041, "b": 10.04, "c": 7.923, "beta": 108.42}, "sites": [["Be", "8f", 0.0835, 0.1864, 0.0765], ["Be", "8f", 0.1703, 0.4394, 0.4269], ["P", "4e", 0, 0.067, 0.25], ["P", "4e", 0, 0.5578, 0.25], ["P", "8f", 0.0807, 0.312, 0.5796], ["P", "8f", 0.1659, 0.064, 0.9158], ["P", "8f", 0.2462, 0.3122, 0.2531]], "relaxed_in": "r²SCAN", "starting_structure": "a calculated one from the Materials Project"}, "values": {"host_band_gap_eV": 1.55, "stable_charges": [0, -1], "further_charges_may_be_stable": true, "transition_levels": [{"charges": "0/-1", "above_valence_band_eV": null, "below_conduction_band_eV": null}]}, "ground_state": {"method": "r²SCAN", "program": "our DFT code", "energy_above_hull_meV_per_atom": 0, "magnetic_order": "none"}, "notes_on_the_results": {"notes": ["Charges from +1 to −1 were calculated, in a supercell of 72 atoms whose images lie 10.0 Å apart. There, at one mean-value k-point, away from Γ, VASP relaxed nine defect structures with PBEsol, and then, with r²SCAN, the best at each charge that the defect held. A relaxation stops, often at its first step in the second functional, once it is predicted to gain under 4 meV more in the first or 8 meV in the second, and that gain is counted. One that runs out of steps may have up to 50 meV left. The size correction (after Kumagai and Oba) uses a static permittivity of 9.2 to 9.4 by axis. Of three sites it is on the one that is lowest at a charge of −1, by 0.13 and 0.40 eV in PBEsol. Its other charges were started only there, and on another site its levels may differ. Of the five sites that P has, only three were calculated.", "VASP then ran HSE06 on three of the defect's structures and on the perfect cell, with the atoms held. Those are the states that were stable in r²SCAN or might become so, and the hybrid hasn't tested any other charge. The valence-band top is the perfect cell's highest level, moved by r²SCAN's step from its k-point to the true top, and the gap of 1.5 eV is HSE06's by our DFT code.", "A carrier is widely spread in the hybrid. In so small a cell its exchange with itself and the size correction then make its level too deep, so that isn't settled. In our tests such acceptors came out 0.15 to 0.35 eV deeper than measured.", "A charge of +1 isn't counted, since its last carriers are probably the band's own, which only so small a cell holds near the defect.", "As the Fermi level rises through the gap, the defect's charge seems to go from +1 to 0, then −1. (+1/0) isn't settled, and came out 0.07 eV above the valence-band top and 1.48 eV below the conduction-band bottom. (0/−1) isn't settled, and came out 0.42 eV above the valence-band top and 1.13 eV below the conduction-band bottom.", "Counting from the valence-band top, the study from r²SCAN's energies, in the same gap, has (0/−1) at 0.26 eV.", "At a charge of −1, it has 2 Be at 2.24 Å and 2 P at 2.33 Å, where P had 2 Be at 2.19 Å and 2 P at 2.21 Å. At a charge of 0, with one unpaired electron and 31% of the atoms' spin on one Ge and one Be, it has 2 Be at 2.23 to 2.28 Å and 2 P at 2.32 Å, where P had 2 Be at 2.19 Å and 2 P at 2.21 Å. At a charge of +1, it has 2 Be at 2.23 to 2.32 Å and 2 P at 2.30 to 2.34 Å, where P had 2 Be at 2.19 Å and 2 P at 2.21 Å.", "At a charge of +1 and 0 a carrier has a wide orbital, which in so small a cell gains up to 0.12 eV too much by exchange with itself, so it may be bound that much less.", "The remaining notes are on the crystal's structure and ground state.", "At its size, the gap in r²SCAN is typically 20 to 40% too narrow, by our tests, and can be under half the real one."]}, "run_times": {"this_property": ["Our DFT code, r²SCAN single point (24 atoms, 32 k-points): 19 s on 4 vCPUs (Intel Xeon).", "Our DFT code, HSE06 single point with band energies (24 atoms, 45 k-points, bands at 4 k-points): 2.4 min on 16 vCPUs (AMD EPYC).", "Our DFT code, r²SCAN single point with band energies (24 atoms, 48 k-points, bands at 4 k-points): 22 s on 4 vCPUs (Intel Xeon).", "Our DFT code, r²SCAN DFPT Γ-point phonons, permittivity and Born charges with their ground state (24 atoms, 60 k-points, further k-points of its own for the field's response): 52 s on 16 vCPUs (AMD EPYC).", "pydefect, finite-size charge corrections, 11 runs: 1 to 3 s each on 4 vCPUs (AMD EPYC), summing to 25 s.", "Its runs, timed or not, include those on the perfect crystal, and the semilocal search for the defect's structures."]}}